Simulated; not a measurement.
{"formula": "MoPt2GeSi2", "space_group": "Pmc2_1", "property": "optical response and colour of a metal", "method": {"name": "r²SCAN", "program": "dft", "known_error": "In our tests on 21 metals, its reflectance near 633 nm missed the measured one by 4 percentage points in the median, but by 19 to 28 in copper, TiN and AuAl₂, and in an earlier test by 38 in VN."}, "notes": ["The spectrum is that of independent particles, without local fields or spin–orbit coupling. The free electrons' damping isn't calculated, but taken as 0.1 eV. The transitions between bands are smeared by 0.1 eV, and their lifetimes, which would smooth peaks and dips, are left out.", "A reflectance is a flat surface's at normal incidence, and the colour is that of its mirror reflection in daylight. They and ε are means over polarisations. The film is free-standing and has that mean ε, and the sunlight is AM1.5G. The sphere is far smaller than the wavelength, and a value for a range is a mean over photon energy.", "The lowest plasmon is taken as the first energy at which ε₁ rises through zero with an ε₂ under 2, or under 5 if that zero is sharp. The strongest peak of energy loss can lie far higher. Over 8 eV ε₁ often grazes zero, so the plasmon can be many eV wide, and another zero could have counted. Its energy hasn't been tested against measurement."], "values": {"unscreened_plasma_energy_of_free_electrons_eV": 3.58, "least_unscreened_plasma_energy_over_polarisations_eV": 2.51, "polarisation_of_plasmon_and_onset": "along a", "lowest_plasmon_eV": 20.19, "interband_onset_eV": null, "reflectance_percent": {"450 nm": 46, "550 nm": 46, "633 nm": 47, "650 nm": 47}, "permittivity_at_633_nm": {"ε1": 13, "ε2": 18}, "interband_ε2": {"0.5 eV": 18, "0.75 eV": 9.4, "1 eV": 8.5, "1.25 eV": 10, "1.5 eV": 15, "2 eV": 17, "3 eV": 16, "5 eV": 14}, "colour_CIELAB": {"L*": 74, "a*": 0, "b*": 0, "C*": 0}, "sunlight_absorbed_by_an_opaque_piece_percent": 53, "daylight_through_a_10_nm_film_percent": 24, "width_of_hyperbolic_range_eV": 0.0, "absorption_of_a_small_sphere_in_water_um2_per_um3": {"400 to 700 nm": 8.7, "700 to 1350 nm": 4.0}, "mean_interband_ε2_from_800_to_2500_nm": 11}, "structure": {"cell": {"a": 3.522, "b": 9.297, "c": 5.538}, "sites": [["Mo", "2a", 0, 0.1046, 0], ["Pt", "2a", 0, 0.2076, 0.4959], ["Pt", "2b", 0.5, 0.4626, 0.5014], ["Ge", "2a", 0, 0.3744, 0.8412], ["Si", "2b", 0.5, 0.0627, 0.6723], ["Si", "2b", 0.5, 0.2762, 0.1907]], "relaxed_in": "r²SCAN", "starting_structure": "a calculated one from the Open Quantum Materials Database"}, "ground_state": {"method": "r²SCAN", "program": "dft", "energy_above_hull_meV_per_atom": 10, "magnetic_order": "none"}, "notes_on_the_results": {"notes": ["The free electrons' plasma energy is 3.58 eV (4.1 along a, 2.5 along b and 3.9 along c). The plasmon is given for light polarised along a, where the crystal conducts best. That polarisation's ε₁ first rises through zero at 0.96 eV, but with an ε₂ of 9.4 that is too damped to count as a plasmon. The lowest zero that is sharp, or has little loss, is the plasmon at 20.19 eV.", "Up to 8 eV, the mean ε₂ of the transitions between bands has a local peak of 19 at 1.8 eV. For light polarised along a, the ε₂ of the transitions between bands is already over 1 at 0.3 eV, the lowest energy that is looked at, so no onset is given. A clear window, in which it stays under 1 just above the plasmon, is looked for only where the plasmon lies under 5 eV.", "At 633 nm, depending on the polarisation, it reflects 44% along a, 52% along b and 44% along c, a contrast of 8 points.", "Between 0.5 and 5 eV, a small sphere of it in water absorbs with its most prominent peak at 0.89 eV, where its cross-section for each volume is 6.8 μm² per μm³ and ε is 0.35 + 8.3i for the polarisation that absorbs most. By 5 eV that cross-section has risen further, to 36. The sphere's plasmon needs ε₁ near −3.5 and a small ε₂.", "From 4.65 eV to 5.72 eV, ε₁ is negative for one polarisation and positive for another, and that is the widest of several such stretches. But to count as hyperbolic it has to be larger in size than ε₂ in both, and no such range is 0.05 eV wide. Within that stretch it comes nearest at 5.02 eV, where ε is −1.3 + 16i along a, −0.45 + 12i along b and 1.2 + 15i along c."]}, "run_times": {"this_property": ["r²SCAN single point with independent-particle optics (12 atoms, 324 k-points, 162-point k-mesh for the optics, 159 bands, k·p interpolation between the k-points): 4.0 min on 4 vCPUs (Intel Xeon)."]}}